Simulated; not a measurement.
{"formula": "RbCdGeP2", "space_group": "P-1", "property": "refractive index and optical absorption", "method": {"name": "r²SCAN+rVV10 by independent particles, moved to HSE06's gap, without excitons, local fields, phonons or spin–orbit coupling", "program": "dft", "known_error": "In our tests on 54 crystals with direct gaps over 1.2 eV, it missed the refractive index measured below the gap by 3% on average, while Abbe numbers were about a quarter too high, and absorption near the edge was often only half the measured."}, "notes": ["The onsets share the error of HSE06's gap. In our tests on 150 semiconductors to which it gave 1 to 4 eV, HSE06 missed the measured gap by 0.3 eV on average, and was up to about 1 eV too narrow in ionic ones.", "The remaining notes are on the crystal's structure and ground state.", "The gap in r²SCAN+rVV10 is typically 20 to 30% too narrow, by our tests."], "caution": "Some of these results are doubtful; see the notes after them.", "values": {"refractive_index_at_long_wavelengths": 2.85, "electronic_permittivity": 8.13, "refractive_index_at_589_nm": 3.31, "refractive_index_at_589_nm_by_polarisation": {"perpendicular to the bc plane": 2.98, "at 18° from c": 3.43, "along b": 3.49}, "birefringence_at_long_wavelengths": 0.308, "birefringence_at_589_nm": 0.508, "abbe_number": null, "onset_of_direct_absorption_at_1_per_μm_eV": 2.02, "onset_above_band_gap_eV": 0.38, "onset_of_direct_absorption_at_10_per_μm_eV": 2.49, "direct_absorption_at_589_nm_per_μm": 1.3, "efficiency_of_an_ideal_solar_cell_0.5_μm_thick_by_direct_absorption_percent": 17.8}, "structure": {"cell": {"a": 8.13, "b": 8.309, "c": 8.505, "alpha": 70.54, "beta": 75.58, "gamma": 73.44}, "sites": [["Rb", "2i", 0.0473, 0.2335, 0.1798], ["Rb", "2i", 0.0575, 0.1957, 0.6909], ["Cd", "2i", 0.4664, 0.8183, 0.6697], ["Cd", "2i", 0.4939, 0.8997, 0.1908], ["Ge", "2i", 0.3438, 0.5509, 0.5257], ["Ge", "2i", 0.457, 0.5883, 0.1001], ["P", "2i", 0.2687, 0.4479, 0.3308], ["P", "2i", 0.2683, 0.8591, 0.4639], ["P", "2i", 0.287, 0.4056, 0.8144], ["P", "2i", 0.3102, 0.8695, 0.9637]], "relaxed_in": "r²SCAN+rVV10", "starting_structure": "a guess, made by putting other elements into another crystal's structure, and relaxing or resizing it with learned potentials"}, "ground_state": {"method": "r²SCAN+rVV10", "program": "dft", "energy_above_hull_meV_per_atom": 0, "magnetic_order": "none"}, "notes_on_the_results": {"notes": ["Every transition is moved up by 0.38 eV, which makes the least direct gap 1.81 eV, as in HSE06. The band gap in HSE06 is 1.64 eV, and without phonons nothing is absorbed between the two.", "The transition across r²SCAN+rVV10's least direct gap, at Γ, is weak: its Kane energy 2|p|²/m is 0.49 eV, as a mean over polarisations. The first transition at that point whose mean Kane energy is 1 eV or more lies 0.73 eV higher.", "Some polarisation reaches 1 per μm at 1.84 eV, and at 2.28 eV all of them do, a spread of 0.43 eV. The first polarisation lies at 11° from c and the last at 29° from a, 74° apart. In between, the strongest absorption falls back to 1.3 per μm, at 2.19 eV.", "Up to 9 eV, the mean ε₂, smoothed by 0.1 eV, has a peak of 13 at 4.7 eV.", "Light of 589 nm lies above the direct gap, so the index there is the real part of a complex one, which we haven't tested and which can change fast with the wavelength. The mean index rises by 0.4094 from 656 to 486 nm, for an Abbe number of 5.6, which doesn't count, since the crystal absorbs at or near those wavelengths.", "Sunlight (AM1.5G) offers 24.2 mA/cm² above the band gap of 1.64 eV, of which a film 500 nm thick on a mirror, with no reflection at its front, absorbs 14.5 by direct transitions. With only the radiative loss of a perfect absorber with that gap, a film's efficiency would be 17.8%."]}, "run_times": {"this_property": ["HSE06 single point with band energies (20 atoms, 36 k-points, bands at 7 k-points): 73 s on 32 vCPUs (Intel Xeon).", "r²SCAN+rVV10 single point with independent-particle optics (20 atoms, 36 k-points, 199 bands, k·p interpolation between the k-points): 78 s on 16 vCPUs (Intel Xeon).", "r²SCAN+rVV10 single point with independent-particle optics (20 atoms, 36 k-points, 1 k-point for the optics, 31 empty bands): 29 s on 16 vCPUs (Intel Xeon).", "Together these used 67 vCPU-minutes."]}}